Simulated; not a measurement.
{"formula": "ZnMoO4", "space_group": "P-1", "property": "relaxed structure and ground state", "method": {"name": "LDA", "program": "dft", "in_general": "The crystal is relaxed with density functional theory in a plane-wave PAW code, using LDA, the local density approximation, with spin. DFT starts from a learned potential's guess (PET-MAD or PET-OMat) where that lies near the starting structure, and from the starting structure too where the guess goes far. A few collinear magnetic orders are tried wherever a moment survives, and the relaxation keeps the starting symmetry unless such an order lowers it. All this is at 0 K, for perfectly ordered crystals, without zero-point energy, spin–orbit coupling, a Hubbard U or long-range dispersion forces.", "caveats": ["Its PAW files were made for PBE, and in tests two programs' LDA formation energies typically differed by 0.01 eV per atom, and by 0.02 in oxides."]}, "values": {"volume_Å3_per_atom": 13.8, "density_g_per_cm3": 4.52, "formation_energy_eV_per_atom": -2.045, "band_gap_eV": 3.34, "least_direct_gap_eV": 3.43, "magnetic_order": "none"}, "structure": {"cell": {"a": 6.934, "b": 8.14, "c": 9.619, "alpha": 95.53, "beta": 108.01, "gamma": 102.25}, "sites": [["Zn", "2i", 0.0321, 0.1136, 0.2901], ["Zn", "2i", 0.253, 0.6956, 0.9088], ["Zn", "2i", 0.468, 0.3024, 0.514], ["Mo", "2i", 0.0225, 0.3001, 0.6221], ["Mo", "2i", 0.307, 0.3852, 0.163], ["Mo", "2i", 0.49, 0.0196, 0.2399], ["O", "2i", 0.0212, 0.1268, 0.7179], ["O", "2i", 0.0458, 0.2703, 0.1426], ["O", "2i", 0.1451, 0.2702, 0.4847], ["O", "2i", 0.155, 0.4892, 0.7483], ["O", "2i", 0.237, 0.6984, 0.4684], ["O", "2i", 0.2782, 0.5485, 0.0625], ["O", "2i", 0.2582, 0.8702, 0.7612], ["O", "2i", 0.3344, 0.8991, 0.0693], ["O", "2i", 0.3438, 0.1451, 0.3156], ["O", "2i", 0.4445, 0.2604, 0.0904], ["O", "2i", 0.4501, 0.4809, 0.3518], ["O", "2i", 0.4579, 0.1255, 0.6421]], "relaxed_in": "LDA", "starting_structure": "a measured one from the Crystallography Open Database", "before_relaxation": {"space_group": "P-1", "cell": {"a": 6.965, "b": 8.373, "c": 9.625, "alpha": 96.3, "beta": 106.72, "gamma": 103.28}, "sites": [["Zn", "2i", 0.0323, 0.113, 0.2862], ["Zn", "2i", 0.2508, 0.6946, 0.9094], ["Zn", "2i", 0.4647, 0.3057, 0.5114], ["Mo", "2i", 0.0208, 0.2957, 0.6251], ["Mo", "2i", 0.3001, 0.3964, 0.1591], ["Mo", "2i", 0.4952, 0.0115, 0.2441], ["O", "2i", 0.0212, 0.1272, 0.7172], ["O", "2i", 0.0493, 0.2668, 0.1416], ["O", "2i", 0.1441, 0.2685, 0.4857], ["O", "2i", 0.1484, 0.4838, 0.7513], ["O", "2i", 0.2336, 0.6991, 0.4607], ["O", "2i", 0.2532, 0.5624, 0.0738], ["O", "2i", 0.2637, 0.867, 0.7635], ["O", "2i", 0.3414, 0.906, 0.0712], ["O", "2i", 0.3506, 0.1395, 0.317], ["O", "2i", 0.4404, 0.29, 0.0732], ["O", "2i", 0.442, 0.479, 0.3491], ["O", "2i", 0.4504, 0.13, 0.6447]]}}, "measured": ["Measured at an unlisted temperature: a = 6.965 Å, b = 8.373 Å, c = 9.625 Å, α = 96.30°, β = 106.72° and γ = 103.28° (Abrahams, Journal of Chemical Physics 46, 2052, 1967; COD 1528282). The relaxed volume is 3.3% smaller. In the measured cell, the relaxed fractional coordinates put every atom within 0.32 Å of its measured place."], "notes_on_the_results": {"notes": ["Relaxed ZnMoO₄: space group P-1, 36 atoms in the primitive cell, 13.80 Å³ per atom, 4.52 g/cm³", "Neighbours: Zn1 has 5 O at 1.90 to 2.06 Å [distorted ZnO₅ trigonal bipyramid]. Zn2 and Zn3 have 6 O at 1.95 to 2.23 Å [ZnO₆ octahedron, uneven bonds, angles 77 to 105°]. Mo1, Mo2 and Mo3 have 4 O at 1.72 to 1.83 Å [MoO₄ tetrahedron, angles 105 to 117°]. O1, O4, O5, O6, O8, O10 and O12 have 1 Mo at 1.72 to 1.76 Å and 1 Zn at 1.90 to 2.05 Å (Mo–O–Zn 133 to 167°). O2, O3, O7 and O9 have 1 Mo at 1.79 to 1.83 Å and 2 Zn at 1.96 to 2.12 Å. O11 has 1 Mo at 1.78 Å and 2 Zn at 1.95 and 2.23 Å. The shortest Zn–Zn distance is 3.08 Å, Zn–Mo 3.19 Å and Mo–Mo 3.53 Å.", "Formation energy: −2.045 eV per atom, from hcp Zn (space group P6_3/mmc), bcc Mo (space group Im-3m) and O₂ molecules.", "Magnetism: no moments survive from a start with parallel spins.", "Band gap (LDA): 3.34 eV, indirect, from the zone-boundary point k = (−0.5, 0.5, 0.5) to the zone-boundary point k = (0, 0, 0.5). The least direct gap is 3.43 eV, at a point near k = (−0.09, 0.18, 0.4). Here k is in the reciprocal axes of the conventional cell."]}, "run_times": {"this_calculation": ["The learned potential PET-MAD, first guess at the structure, which DFT may not use (36 atoms): 12 s on 4 vCPUs (AMD EPYC).", "LDA single point, 2 runs (36 atoms): 14 s (96 k-points) and 25 s (24 k-points, spin-polarised) on 16 vCPUs.", "LDA relaxation (36 atoms, 24 k-points, 8 steps): 22 s on 16 vCPUs (AMD EPYC).", "LDA single point with band energies, 5 runs (36 atoms, 24 k-points): from 11 s (bands at 31 k-points) to 17 s (bands at 93 k-points) on 16 vCPUs, summing to 67 s.", "Together these used 35 vCPU-minutes."]}}